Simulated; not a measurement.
{"formula": "Ba2WO5", "space_group": "Pnma", "property": "point defect", "of": {"defect": "Ba vacancy", "site": ["Ba", "4c", 0.0218, 0.25, 0.2144]}, "method": {"name": "HSE06 supercell at one k-point, with the atoms relaxed from where r²SCAN left them after a search in PBEsol, and corrected for its size, with r²SCAN's changes of energy in a larger supercell of 320 atoms", "program": "VASP 6.6.1, with our DFT code for the band gap and the permittivities, and pydefect 0.10.1 for the correction", "known_error": "This sort of defect wasn't checked systematically, but donors' levels deeper than 0.1 eV were 0.3 eV from measured ones on average, and anion vacancies' 0.5 eV; those tests had no larger supercell and no relaxation in the hybrid."}, "notes": ["At a charge of 0 or above, the vacancy's holes can bond the anions around it in many ways. So further starting structures brought those anions together, or moved one towards the empty site. The most promising new structures, if any, were also relaxed in r²SCAN, and count where it finds them clearly lower. A still lower one isn't ruled out.", "Only the nearest neighbours are listed, so longer bonds may be left out. An element's sites are numbered in the order in which the structure lists them.", "In such a compound of W, HSE06's gap may be too wide as well as too narrow, and the levels' depths err with it.", "The remaining notes are on the crystal's structure and ground state.", "In a wide-gap oxide of Ti, V, Nb, Ta, Mo or W, the gap in r²SCAN is typically 0 to 15% below the measured edge of absorption, by our tests."], "caution": "Some of these results are doubtful; see the notes after them.", "structure": {"cell": {"a": 7.422, "b": 5.736, "c": 11.533}, "sites": [["Ba", "4c", 0.0218, 0.25, 0.2144], ["Ba", "4c", 0.3229, 0.25, 0.9157], ["W", "4c", 0.322, 0.25, 0.5657], ["O", "4a", 0, 0, 0], ["O", "4c", 0.225, 0.25, 0.4092], ["O", "4c", 0.4734, 0.25, 0.6947], ["O", "8d", 0.1768, 0.0104, 0.6143]], "relaxed_in": "r²SCAN", "starting_structure": "a calculated one from the Materials Project"}, "values": {"host_band_gap_eV": 4.31, "stable_charges": null, "transition_levels": [{"charges": "+2/0", "above_valence_band_eV": null, "below_conduction_band_eV": null}, {"charges": "0/-2", "above_valence_band_eV": 1.13, "below_conduction_band_eV": 3.18}]}, "ground_state": {"method": "r²SCAN", "program": "our DFT code", "energy_above_hull_meV_per_atom": 0, "magnetic_order": "none"}, "notes_on_the_results": {"notes": ["Charges from +2 to −2 were calculated, in a supercell of 128 atoms whose images lie 13.7 Å apart. There, at one mean-value k-point, away from Γ, VASP relaxed 94 defect structures with PBEsol, and then, with r²SCAN, the best at each charge that the defect held. A relaxation stops, often at its first step in the second functional, once it is predicted to gain under 4 meV more in the first or 8 meV in the second, and that gain is counted. One that runs out of steps may have up to 50 meV left. The size correction (after Kumagai and Oba) uses a static permittivity of 16 to over 200 by axis. Each of two sites of Ba had its own search through the charges. The numbers here are for the site Ba1, on which the defect costs least in r²SCAN, to within 0.1 eV, in mid-gap.", "VASP then relaxed the perfect cell and four of the defect's structures in HSE06, on the same lattice. The perfect cell's atoms moved by up to 0.02 Å, which gained 0.11 eV, and the defect's structures were given the same moves beforehand. The valence-band top is the perfect cell's highest level, moved by r²SCAN's step from its k-point to the true top. The gap of 4.31 eV is HSE06's by our DFT code on r²SCAN's structure, plus the 0.06 eV by which relaxing widened it at the cell's k-point. These values leave out spin–orbit coupling, which narrows the ground state's gap by 0.02 eV.", "With r²SCAN, VASP also relaxed the states that are stable or nearly so in a larger supercell, of 320 atoms whose images lie 17.9 Å apart, and corrected them likewise. That changed their energies by −0.08 eV at +2, −0.01 eV at 0, +0.02 eV at −1 and +0.07 eV at −2. HSE06 wasn't run in that cell, and its energies at those charges are given the same changes.", "As the Fermi level rises through the gap, the defect's charge seems to go from +2 to 0, then −2. (+2/0) isn't settled: at a charge of +1, its electron might trap itself in so polar a crystal, and no distortion that would trap it was calculated. Whatever that state's energy, the charges +2 and 0 cross 0.99 eV above the valence-band top and 3.32 eV below the conduction-band bottom. The charge of 0 may not be stable at all, since the state at a charge of +1 may lie lower. (0/−2) lies 1.13 eV above the valence-band top and 3.18 eV below the conduction-band bottom. It takes more than one electron at once (negative U), and there the charge −1 lies 0.21 eV higher.", "Counting from the valence-band top, the study from r²SCAN's energies, in HSE06's gap of 4.25 eV on r²SCAN's structure, has (+2/0) unsettled at 0.92 eV; (0/−2) at 1.06 eV.", "At a charge of −2, its 10 nearest O (at first 2.60 to 2.93 Å away) move about 0.1 Å outwards. At a charge of 0, one O atom nearby moves 1.1 Å towards the site, and then has 1 O at 1.48 Å. At a charge of +2, one O atom nearby moves 1.2 Å towards the site, and then has 1 O at 1.47 Å, while one other O atom moves 1.2 Å towards the site, and 4 atoms have between them formed 2 O–O bonds of 1.47 Å.", "The defect's own relaxation in HSE06 gained 0.05 eV at +2, 0.05 eV at 0, 0.04 eV at −1 and 0.02 eV at −2.", "The following capture's numbers are only for information, and aren't settled, since one of its two states isn't counted as stable. At a charge of 0 the defect can capture an electron from the conduction-band bottom, which frees 2.98 eV. Its luminescence isn't settled, since the run at a charge of −1 with the atoms held didn't finish. This capture is at the level (0/−1), 1.33 eV above the valence-band top and 2.98 eV below the conduction-band bottom. That isn't among the levels above, since the state at a charge of −1 misses being stable by 0.21 eV where it comes nearest. In that state, with one unpaired electron and 66% of the atoms' spin on one O, its 10 nearest O (at first 2.60 to 2.93 Å away) move by up to 0.2 Å outwards.", "The levels on the other site are only for information, and are from r²SCAN's energies in the first supercell, counted from HSE06's valence-band top. On Ba2 it costs 0.36 eV more in mid-gap, and has (+4/+3) at 0.28 eV; (+3/+2) at 0.89 eV; (+2/−1) at 1.00 eV; (−1/−2) at 1.17 eV."]}, "run_times": {"this_property": ["Our DFT code, r²SCAN single point (32 atoms, 16 k-points): 15 s on 4 vCPUs (AMD EPYC).", "Our DFT code, HSE06 single point with band energies (32 atoms, 18 k-points, bands at 8 k-points): 6.7 min on 16 vCPUs (AMD EPYC).", "Our DFT code, r²SCAN single point with band energies (32 atoms, 54 k-points, bands at 4 k-points): 63 s on 4 vCPUs (Intel Xeon Platinum 8124M).", "Our DFT code, r²SCAN DFPT Γ-point phonons, permittivity and Born charges with their ground state (32 atoms, 16 k-points, further k-points of its own for the field's response): 1.7 min on 16 vCPUs (AMD EPYC).", "Our DFT code, r²SCAN DFPT Γ-point phonons with their ground state (32 atoms, 80 k-points): 5.0 min on 16 vCPUs (AMD EPYC).", "pydefect, finite-size charge corrections, 81 runs: 2 to 8 s each on 4 vCPUs, summing to 4.0 min.", "Its runs, timed or not, include those on the perfect crystal, and the semilocal search for the defect's structures."]}}